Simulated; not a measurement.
{"formula": "AgAuZn2", "space_group": "Fm-3m", "property": "relaxed structure and formation energy", "method": {"name": "r²SCAN", "program": "dft", "known_error": "On alloys and other crystals with few anions or none in our tests, it missed measured formation enthalpies by 0.05 eV per atom and volumes by 1.5% on average."}, "notes": ["A learned potential took the relaxation's first steps, and DFT finished it. No distortion of lower symmetry was looked for, except any that an order of spins or orbitals brings, so the crystal may be unstable against one.", "The values with spin–orbit coupling rest on a further run, with no atom moved. All the others leave it out.", "The hull is built from a list of measured and predicted phases of these elements, in the same method. Most of those were relaxed by a learned potential and then loosely by DFT, which in a few left the potential's cell as it was.", "In our tests the cohesive energies of 22 transition metals missed by 0.4 eV per atom on average, and a compound carries its elements' errors in proportion.", "The states at the Fermi level are averaged over about 0.1 eV.", "The formation energy is relative to fcc Ag, fcc Au and hcp Zn."], "caution": "Some of these results are doubtful; see the notes after them.", "structure": {"cell": {"a": 6.283}, "sites": [["Ag", "4a", 0, 0, 0], ["Au", "4b", 0.5, 0.5, 0.5], ["Zn", "8c", 0.25, 0.25, 0.25]], "relaxed_in": "r²SCAN", "before_relaxation": {"source": "a measured one from the Crystallography Open Database", "space_group": "Fm-3m", "cell": {"a": 6.296}, "sites": [["Ag", "4a", 0, 0, 0], ["Au", "4b", 0.5, 0.5, 0.5], ["Zn", "8c", 0.25, 0.25, 0.25]]}}, "values": {"formation_energy_eV_per_atom": -0.158, "energy_above_hull_meV_per_atom": 0, "cohesive_energy_eV_per_atom": 2.47, "band_gap_eV": 0.0, "states_at_fermi_level_per_eV_per_atom": 0.23, "unenhanced_sommerfeld_coefficient_mJ_per_K2_per_mol_of_atoms": 0.54, "density_g_per_cm3": 11.66, "volume_Å3_per_atom": 15.5, "magnetic_order": "none", "formation_energy_with_spin_orbit_eV_per_atom": -0.167, "band_gap_with_spin_orbit_eV": 0.0, "states_at_fermi_level_with_spin_orbit_per_eV_per_atom": 0.23, "dimensions_of_bonding": 3, "is_polar": false, "nearest_neighbours_Å": {"Ag–Zn": 2.72, "Au–Zn": 2.72}, "neighbours": {"Ag": "8 Zn at 2.72 Å and 6 Au at 3.14 Å", "Au": "8 Zn at 2.72 Å and 6 Ag at 3.14 Å", "Zn": "4 Au at 2.72 Å, 4 Ag at 2.72 Å and 6 Zn at 3.14 Å"}, "lowest_mixture_of_other_formulas": [{"formula": "AgAuZn", "space_group": "P6_3/mmc", "share_of_atoms": 0.45, "formation_energy_eV_per_atom": -0.169, "structure_is_by_analogy": true}, {"formula": "AuZn3", "space_group": "Pm-3n", "share_of_atoms": 0.4, "formation_energy_eV_per_atom": -0.18, "structure_is_from": "the Materials Project"}, {"formula": "Ag2Zn", "space_group": "P-62m", "share_of_atoms": 0.15, "formation_energy_eV_per_atom": -0.038, "structure_is_from": "Alexandria"}], "energy_above_that_mixture_meV_per_atom": -5}, "measured": ["Measured at an unlisted temperature: a = 6.296 Å (Muldawer, Acta Crystallographica 20, 594, 1966; COD 2310025). The relaxed volume is 0.6% smaller.", "Measured: volume 15.60 Å³/atom (diffraction)."], "notes_on_the_results": {"notes": ["Learned potentials relaxed some other structures of this formula and put them higher, and DFT didn't calculate them, so one may still be lower. The nearest is in space group Pmmn, and is estimated to lie about 10 meV per atom higher.", "The relaxed crystal is itself among the listed phases, one from the Materials Project, and the Materials Project or the COD lists a sample in its space group.", "No lower state came from starting with parallel spins."]}, "run_times": {"relaxation_and_ground_state": ["r²SCAN single point, 4 runs (4 atoms): from 1 s (8×8×8 k-mesh, light settings) to 7 s (8×8×8 k-mesh, spin-polarised, light settings) on 4 vCPUs, summing to 18 s.", "r²SCAN relaxation (4 atoms, 9×9×9 k-mesh, 4 steps): 7 s on 4 vCPUs (AMD EPYC 9R45).", "r²SCAN relaxation (4 atoms, 15×15×15 k-mesh, 4 steps): 5 s on 16 vCPUs (AMD EPYC 9R45).", "r²SCAN single point with band energies (4 atoms, 9×9×9 k-mesh, bands at 132 k-points): 4 s on 4 vCPUs (Intel Xeon 6975P-C).", "r²SCAN single point with density of states (4 atoms, 13×13×13 k-mesh): 10 s on 4 vCPUs (Intel Xeon).", "r²SCAN+SOC single point with density of states (4 atoms, 13×13×13 k-mesh): 9 s on 16 vCPUs (AMD EPYC).", "Together these used 6.3 vCPU-minutes."]}}